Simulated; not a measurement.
{"formula": "C7H10ClN", "space_group": "Pca2_1", "property": "spin–orbit splittings at the band edges", "method": {"name": "r²SCAN with spin–orbit coupling", "program": "dft", "known_error": "In our tests on 11 semiconductors with no atom heavier than tellurium, r²SCAN's split-off energies were typically 5% under the measured ones (in Carrier and Wei, arXiv:cond-mat/0403409), while its gaps are usually too narrow, and its spin splittings have had only one test against measurement (Sakano et al., arXiv:1205.3005)."}, "notes": ["The bands, and so the gap, were made self-consistent with spin–orbit coupling, with no atom moved.", "Coordinates of k are in the reciprocal axes of the conventional cell.", "The remaining notes are on the crystal's structure and ground state.", "In a crystal of molecules, the gap in r²SCAN+rVV10 was typically 35 to 45% narrower than by G₀W₀ in our tests."], "values": {"r²SCAN_gap_without_the_coupling_eV": 4.43, "r²SCAN_gap_with_the_coupling_eV": 4.43, "valence_top_at": "near k = (0.17, 0.5, 0)", "conduction_bottom_at": "Γ", "valence_spin_splitting_meV": 1, "valence_spin_splitting_coefficient_α_eV_Å": "under 0.05", "conduction_spin_splitting_meV": 0, "conduction_spin_splitting_coefficient_α_eV_Å": "under 0.05"}, "structure": {"cell": {"a": 15.394, "b": 5.353, "c": 8.511}, "sites": [["C", "4a", 0.1294, 0.199, 0], ["C", "4a", 0.1648, 0.8206, 0.1671], ["C", "4a", 0.1607, 0.8661, 0.6047], ["C", "4a", 0.1919, 0.0197, 0.0737], ["C", "4a", 0.19, 0.6659, 0.6938], ["C", "4a", 0.222, 0.6444, 0.2267], ["C", "4a", 0.219, 0.0403, 0.5461], ["H", "4a", 0.0358, 0.7743, 0.1009], ["H", "4a", 0.0505, 0.9554, 0.2633], ["H", "4a", 0.0602, 0.6408, 0.2734], ["H", "4a", 0.0751, 0.2467, 0.0769], ["H", "4a", 0.1024, 0.1179, 0.8925], ["H", "4a", 0.0919, 0.8861, 0.5799], ["H", "4a", 0.1442, 0.5297, 0.7379], ["H", "4a", 0.1624, 0.372, 0.9691], ["H", "4a", 0.1971, 0.4921, 0.2976], ["H", "4a", 0.1948, 0.1945, 0.4762], ["N", "4a", 0.0724, 0.7968, 0.2038], ["Cl", "4a", 0.0239, 0.2993, 0.3859]], "relaxed_in": "r²SCAN+rVV10", "starting_structure": "a measured one from the Crystallography Open Database"}, "ground_state": {"method": "r²SCAN+rVV10", "program": "dft", "energy_above_hull_meV_per_atom": 123, "magnetic_order": "none"}, "notes_on_the_results": {"notes": ["Without the coupling, neither edge is a threefold level that lies clear of the other bands, so no split-off energy is given.", "Spins at the valence edge: the band's two branches lie within 1 meV of each other. Near the zone-boundary point k = (0, 0.5, 0) they have no splitting that is linear in k, or one with a coefficient under 0.05 eV Å. The fit gives about 0.005, which is too small to be resolved here.", "Spins at the conduction edge: the band's two branches lie within 1 meV of each other. Near Γ they have no splitting that is linear in k, or one with a coefficient under 0.05 eV Å."]}, "run_times": {"this_property": ["r²SCAN single point (76 atoms, 12 k-points): 35 s on 4 vCPUs (Intel Xeon).", "r²SCAN single point (76 atoms, 60 k-points): 21 s on 16 vCPUs (Intel Xeon).", "r²SCAN single point with band energies, 2 runs (76 atoms, 12 k-points): 14 s (bands at 19 k-points) and 53 s (bands at 37 k-points) on 16 vCPUs.", "r²SCAN+SOC single point with band energies (76 atoms, 12 k-points, with a search for the band edges over many further k-points): 2.6 min on 16 vCPUs (AMD EPYC).", "Together these used 68 vCPU-minutes."]}}